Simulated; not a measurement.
{"film": "amorphous Ga–Zn oxide (Ga:Zn = 1:1)", "defect": "one H in an oxygen vacancy", "series": "Single H atoms in oxygen vacancies in amorphous Ga–Zn oxide (Ga:Zn = 1:1), from site to site", "method": "Plane-wave PAW DFT in our DFT code, at the one k-point (¼, ¼, ¼) and at the film's own fixed lattice. r²SCAN found the structures, with the middle of a smooth cutoff at 330 eV in the searches and then at 540 eV. HSE06, DD-PBE0 and HISS are single points at those structures, at 510 eV. DD-PBE0 has 1/ε∞ = 0.306 of exact exchange, by the film's calculated ε∞, and HISS is a double range-separated hybrid. An even number of electrons was relaxed without spin, and then tested for a lower magnetic state in r²SCAN, but in the hybrids only at saddles with a narrow gap. \"HSE06, relaxed\" is no single point, but has each structure converged again in HSE06. At each charge DFT relaxed starting structures about the site, and for a full shell that stayed there a learned potential proposed more. The lowest form at the site was taken, which needn't be the lowest in the cell. Where hops were searched, it then settled, step by step, into any lower minimum that it reaches with its electrons kept, either over less than 0.2 eV or, if that minimum is no hop away, by a way no higher than its lowest hop. Values are for the settled form unless they say otherwise. Only forms with the H on metal were searched, and a hydroxyl beside trapped electrons may lie lower. Further electrons count as the defect's if a metal within 4.2 Å of the H has a good share of them, so their trap may be a new bond beside it. Some starts at −1 moved metals or an O by 1 to 3 Å to make room for one, and how fast such a form arises is unknown. The learned potential followed up only the first round of those starts, and only where that gave a new or lower form. A formation energy has the Fermi level at the conduction edge, counts O from ½O₂ and H from ½H₂ at rest, and has Kumagai and Oba's correction for a charge's images. A level (q/q′) is the Fermi level at which those charges tie. Levels are counted from the same method's conduction edge in the perfect cell, with its atoms at rest, so a negative one is in the gap and a positive one in the band. That edge is at Γ, from a 2×2×2 mesh. Electrons that spread over more than a quarter of the atoms are the band's, and give no value. Atoms' shares and charges, lengths and harmonic wavenumbers are r²SCAN's. A free energy adds the ideal gas and three modes for each atom that comes or goes, and no other change in the film's vibrations or edges. To see whether the glass itself had relaxed, each full shell's form was undone, with any missing O put back in the best of up to 25 holes. A form one hop away wasn't, and may include such a gain. It's the end of one of the lowest few hops, and others may end lower. In, Ga and Zn count as bonded to O within 2.65, 2.35 and 2.5 Å, and to H within 2.45, 2.2 and 2.25. A bond to O is broken or made if it passes that by 0.15 Å on both sides. Coordinates are in Å from the O, the vacant site, the H or the middle of two H.", "film's_making": "The film is modelled by 8 cubic, periodic and stoichiometric cells of 162 atoms, with no surface and no hydrogen of their own. A learned potential cooled each from a melt, at 10 K/ps from 1,900 to 700 K, at no pressure. r²SCAN relaxed the cells to zero pressure, though a cube keeps a shear stress of about 1 GPa, and aged them: it put a vacancy (neutral, and +2) or a proton at each O, or a hydride beside each metal atom, relaxed, undid that and relaxed again, and kept any form that was over 0.04 eV lower with no O–O or metal–metal bond. A wider search can still find lower ones. A sputtered or ALD film isn't made so, and its structure may differ.", "known_errors": "At 34 sites r²SCAN's search was repeated with twice the effort and another seed. Of their 60 forms, 49 kept their energy within 0.05 eV. Seven came out lower, by up to 0.4 eV (about 30% of r²SCAN's gap), and four higher, by up to 0.75. Forms in five compositions were relaxed again in cells eight times as large, in r²SCAN at the lower cutoff and with no new search. Some bare vacancies then gave their electrons to the band, and fell by 0.4 to 1.5 eV (30% of r²SCAN's gap or more), so the small cell can hold forms that a film wouldn't. They were all three neutral ones whose filled level lay within 0.3 eV of the conduction edge, three of 13 from there to 0.7, and seven of nine at +1 within 0.6, but none of 13 deeper forms. With electrons kept at the defect, 39 levels moved by 0.05 eV (root mean square; 4% of that gap), and 81 formation energies by 0.06, but 20 others, in which more than five atoms move over 0.5 Å, by 0.18 (15%). At the same structures, 16 r²SCAN levels differed in VASP by 0.04 eV, and 40 formation energies by 0.07 (root mean squares; 3 and 5% of the gap). From each method's conduction edge, 29 levels lay on average 0.57 eV higher in r²SCAN than in the RPA with G₀W₀'s edge, and 0.40 higher in HSE06 (19 and 14% of G₀W₀'s gap). DD-PBE0's and HISS's differed from the RPA's by 2 and 5% of it (root mean squares), though their gaps are 17% wider. Those tests were made before starts that rearrange the film were added at −1. With about twice the starts, that form's energy then stayed within 0.05 eV at 11 of 16 sites, fell at two, by up to 0.7 eV (about half of r²SCAN's gap), and rose at three, by up to 0.5. In cells eight times as large, 20 forms with two electrons trapped beside one H were relaxed again too. Five of the nine whose filled level lay over r²SCAN's conduction edge or within 0.3 eV of it gave them to the band, but none of 11 deeper ones. With their electrons kept, their levels moved by 0.05 eV (root mean square; 3% of r²SCAN's gap). ", "lab_check": "We found no measured thermodynamic level or formation energy of this defect in an amorphous film, so those and their trends with composition are unchecked. In crystalline ZnO, r²SCAN makes H on an O site a shallow donor, as is observed. Five of hydrogen's harmonic wavenumbers in crystalline ZnO and In₂O₃ were 5.3% from measured ones in r²SCAN (root mean square, with the stretches' anharmonicity taken out), which just misses our bar of 5%. This defect's two were 8% low and 5% high. HSE06's gap of amorphous InGaZnO₄ is 21% under measured ones, and DD-PBE0's and HISS's are 8 to 9% over.", "cell": {"atoms": "Ga36 Zn36 O90", "side_Å": 12.64, "film's_density_g/cm³": 5.17}, "site": "cell 4, site 106 (GaZn2), an O that was chosen at random, apart from its cell's others", "that_O_in_the_perfect_film": {"its_metals_(and_how_many_O_each_has)": "Ga at 1.84 Å (4 O), Zn at 1.90 Å (4 O), Zn at 1.92 Å (5 O)", "Bader_charge_e": -1.31, "electron's_potential_energy_over_the_mean_at_O_eV": 0.12, "atoms_within_3.5_Å_xyz": "O 0.00 0.00 0.00; Ga -0.64 1.23 1.21; Zn 1.81 0.32 -0.48; Zn -0.74 -1.56 -0.84; O -0.88 2.71 0.12; O -2.19 0.67 1.92; Ga -0.26 2.55 -1.62; O 1.52 1.96 -1.78; O 2.66 -1.29 -0.86; O -2.06 -2.13 0.97; O 0.53 1.83 2.56; O 2.99 1.37 0.79; O -2.35 -1.47 -1.98; O -1.36 1.65 -2.77"}, "cell's_gap_eV": {"r²SCAN": 1.6, "HSE06": 2.83, "DD-PBE0": 4.1, "HISS": 3.76, "HSE06, relaxed": 2.86}, "calculated_static_permittivity_in_the_correction": 10.8, "charges": [{"charge": "+1", "starting_structures": "29", "hydrogen_is": "H on metal", "hydrogen": [{"nearest_O_Å": 2.903, "its_metals": "Zn at 1.67 Å (4 O), Zn at 1.68 Å (3 O)", "Bader_charge_e": -0.42}], "from_the_chosen_site_Å": 0.39, "film's_change": {"furthest_move": "Ga by 1.06 Å", "move_over_0.5_Å": "1 Ga, 1 O and 1 Zn", "bonds_broken": "1 Zn–O", "bonds_made": "1 Ga–O"}, "atoms_within_3.5_Å_xyz": "H 0.00 0.00 0.00; Zn -0.66 -1.37 -0.70; Zn 1.61 0.46 -0.14; O 2.67 -1.03 -0.51; O 1.47 2.10 -1.46; O -2.03 -1.90 1.27; O -0.64 2.98 0.48; Ga -0.26 2.81 -1.32; O -2.35 -1.21 -1.66; O -2.09 0.91 2.15; Ga -0.95 2.29 2.12; O 0.13 -2.04 -2.57; O -0.20 -3.35 -0.20; O 2.87 1.51 1.08; O -1.37 1.97 -2.53; Ga -3.14 -0.45 1.46", "H's_wavenumbers_cm⁻¹": [1536, 1015, 520], "formation_energy_eV": {"r²SCAN": 3.76, "HSE06": 3.94, "DD-PBE0": 4.52, "HISS": 4.62, "HSE06, relaxed": 3.96}, "of_which_the_images'_correction_in_r²SCAN_eV": 0.13, "to_add_for_a_free_energy_eV": {"for its O, against 0.2 bar of O₂": {"100 °C": -0.39}, "for its H, against 0.05 bar of H₂": {"100 °C": 0.3}, "note": "Those two gases can't be in equilibrium together. In H₂, water sets a far lower potential for O, which wasn't calculated."}}, {"charge": "0", "starting_structures": "12, of which 2 gave electrons to the conduction band", "hydrogen_is": "H on metal", "hydrogen": [{"nearest_O_Å": 2.51, "its_metals": "Zn at 1.58 Å (3 O), Zn at 1.71 Å (4 O)", "Bader_charge_e": -0.4}], "trapped_electrons": {"of_the_highest_filled_level": "Ga with 3 O has 25% (and gains 0.45 e), Zn with 3 O has 19% (and gains 0.26 e)", "closest_of_those_metals": "Ga–Zn at 2.63 Å, against 3.40 in the perfect film"}, "from_the_chosen_site_Å": 0.65, "film's_change": {"furthest_move": "O by 1.19 Å", "move_over_0.5_Å": "1 O and 1 Ga", "bonds_broken": "1 Zn–O", "bonds_made": "1 Zn–O"}, "trapped_electrons'_Kohn–Sham_level_eV": {"r²SCAN": -0.81, "HSE06": -1.58, "DD-PBE0": -2.75, "HISS": -2.29, "HSE06, relaxed": -1.46}, "formation_energy_eV": {"r²SCAN": 4.45, "HSE06": 4.44, "DD-PBE0": 4.49, "HISS": 4.72, "HSE06, relaxed": 4.43}}, {"charge": "−1", "starting_structures": "75, of which 11 gave electrons to the conduction band, 5 went to another place or bonding and 1 trapped their charge elsewhere in the film", "hydrogen_is": "H on metal", "hydrogen": [{"nearest_O_Å": 2.547, "its_metals": "Zn at 1.57 Å (3 O), Zn at 1.73 Å (4 O)", "Bader_charge_e": -0.39}], "trapped_electrons": {"of_the_highest_filled_level": "Ga with 3 O has 23% (and gains 0.73 e), Zn with 3 O has 22% (and gains 0.45 e)", "closest_of_those_metals": "Ga–Zn at 2.37 Å, against 3.40 in the perfect film"}, "from_the_chosen_site_Å": 0.87, "film's_change": {"furthest_move": "O by 1.37 Å", "move_over_0.5_Å": "2 O and 1 Ga", "bonds_broken": "1 Zn–O", "bonds_made": "2 Zn–O"}, "atoms_within_3.5_Å_xyz": "H 0.00 0.00 0.00; Zn -0.81 -0.83 -1.06; Zn 1.30 1.11 -0.26; O -0.10 2.54 -0.04; O 2.54 -0.25 -0.79; O -2.28 -1.40 1.00; O -0.38 -2.82 -0.53; O -1.99 1.27 2.06; O -2.49 -0.66 -1.97; O -0.02 -1.51 -2.93; O 1.74 -2.49 1.47; Ga -1.31 2.88 1.38; Ga -3.21 0.16 1.23", "H's_wavenumbers_cm⁻¹": [1801, 908, 561], "trapped_electrons'_Kohn–Sham_level_eV": {"r²SCAN": -0.47, "HSE06": -1.18, "DD-PBE0": -2.28, "HISS": -1.75, "HSE06, relaxed": -1.2}, "formation_energy_eV": {"r²SCAN": 4.21, "HSE06": 3.91, "DD-PBE0": 3.45, "HISS": 3.85, "HSE06, relaxed": 3.88}, "of_which_the_images'_correction_in_r²SCAN_eV": 0.12, "to_add_for_a_free_energy_eV": {"for its O, against 0.2 bar of O₂": {"100 °C": -0.39}, "for its H, against 0.05 bar of H₂": {"100 °C": 0.32}, "note": "Those two gases can't be in equilibrium together. In H₂, water sets a far lower potential for O, which wasn't calculated."}}], "level_(+1/−1)_from_the_conduction_edge_eV": {"r²SCAN": 0.23, "HSE06": -0.02, "DD-PBE0": -0.53, "HISS": -0.39, "HSE06, relaxed": -0.04}, "stable_charge_at_the_conduction_edge,_before_any_hop": {"r²SCAN": "+1", "HSE06": "−1", "DD-PBE0": "−1", "HISS": "−1", "HSE06, relaxed": "−1"}, "those_methods_agree_on_it": false, "formation_energy_of_this_site's_vacancy_with_no_H,_before_any_settling_elsewhere,_by_charge_eV": {"+2": {"r²SCAN": 3.95, "HSE06": 4.38, "DD-PBE0": 5.54, "HISS": 5.45, "HSE06, relaxed": 4.39}, "0": {"r²SCAN": 3.81, "HSE06": 3.75, "DD-PBE0": 3.91, "HISS": 4.27, "HSE06, relaxed": 3.74}}, "energy_of_filling_it_from_H₂,_for_each_H,_with_electrons_at_the_conduction_edge_eV": {"from charge 0 to +1": {"r²SCAN": -0.05, "HSE06": 0.19, "DD-PBE0": 0.62, "HISS": 0.36, "HSE06, relaxed": 0.21}, "from charge +2 to +1": {"r²SCAN": -0.19, "HSE06": -0.43, "DD-PBE0": -1.02, "HISS": -0.82, "HSE06, relaxed": -0.43}}, "repeats": [{"method": "Exact exchange with RPA correlation in our DFT code, on r²SCAN's orbitals, with a screening cutoff of 200 eV and at the same k-point and structures. The program warns of so coarse a mesh, but in one InGaZnO₄ cell a 2×2×2 one moved a level and two barriers by under 0.01 eV (about 1% of a barrier). The gap and the edge are G₀W₀'s, on r²SCAN, with a 2×2×2 mesh and a screening cutoff of 100 eV, and the images' correction is r²SCAN's.", "cell's_gap_eV": 3.49, "level_(+1/−1)_from_the_conduction_edge_eV": -0.4}], "notes": ["At charge 0, the program warns of unconfirmed_state in r²SCAN, HSE06, DD-PBE0, HISS and relaxed HSE06."], "note_on_the_runs": "A run of rough relaxations has up to four, with the time of all and the steps of the longest.", "run_times": ["rough r²SCAN relaxations of a search, in our DFT code, 43 runs (162 atoms): 89 to 1,765 s each on 4 vCPUs (AMD EPYC, Intel Xeon).", "relaxations with a learned potential, and not DFT, 3 runs (162 atoms): 5 to 7 s each on one shared H100.", "r²SCAN relaxation and single point, in our DFT code, 3 runs (162 atoms): 451 to 584 s each on 8 vCPUs (AMD EPYC, Intel Xeon).", "single points in HSE06, DD-PBE0, HISS, with the search for lower states, in our DFT code, 3 runs (162 atoms): 39 to 180 s each on one H100.", "HSE06 relaxation and single point, in our DFT code, 3 runs (162 atoms): 21 to 69 s each on one H100.", "r²SCAN force constants by finite differences, in our DFT code, 3 runs (162 atoms): 160 to 452 s each on 8 vCPUs (AMD EPYC, Intel Xeon).", "the molecule O₂ in each method, in our DFT code (2 atoms): 79 s on one H200.", "the molecule H₂ in each method, in our DFT code (2 atoms): 50 s on one H200.", "single point with r²SCAN, then GW, in our DFT code (162 atoms): 38 s on one H100.", "single point with r²SCAN, then the RPA, in our DFT code, 2 runs (162 atoms): 79 to 80 s each on one H100.", "rough r²SCAN relaxations of a search, in our DFT code (162 atoms): 8 s on one H200.", "r²SCAN relaxation and single point, in our DFT code (162 atoms): 13 s on one H200.", "single points in HSE06, DD-PBE0, HISS, with the search for lower states, in our DFT code (162 atoms): 40 s on one H200.", "HSE06 relaxation and single point, in our DFT code (162 atoms): 18 s on one H200.", "single points in r²SCAN, HSE06, DD-PBE0, HISS, with the search for lower states, in our DFT code (162 atoms): 104 s on one H200.", "single points in HSE06, with the search for lower states, in our DFT code (162 atoms): 31 s on one H200."]}